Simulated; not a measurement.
{"formula": "CuAu2AlTe4", "space_group": "I-42m", "property": "band gap", "method": {"name": "HSE06, without phonons or spin–orbit coupling", "program": "dft", "known_error": "In our tests HSE06 closed several narrow gaps, of up to 0.3 eV, and an optical one of 0.75 eV. A zero can also be false where the real crystal has a lower symmetry."}, "notes": ["The calculation keeps the crystal's symmetry, so it could miss a gap that needs orbitals or charges to order, or atoms to pair."], "values": {"band_gap_eV": 0.0, "band_gap_with_spin_orbit_eV": null}, "structure": {"cell": {"a": 5.966, "c": 12.655}, "sites": [["Cu", "2a", 0, 0, 0], ["Au", "4d", 0, 0.5, 0.25], ["Al", "2b", 0, 0, 0.5], ["Te", "8i", 0.2426, 0.2426, 0.1178]], "relaxed_in": "r²SCAN+rVV10", "starting_structure": "a calculated one from the Alexandria database"}, "ground_state": {"method": "r²SCAN+rVV10", "program": "dft", "energy_above_hull_meV_per_atom": 88, "band_gap_eV": 0.0, "band_gap_with_spin_orbit_eV": 0.0, "magnetic_order": "none"}, "notes_on_the_results": {"notes": ["HSE06 with spin–orbit coupling wasn't run, since so plain a metal would have no gap with it either."]}, "run_times": {"this_property": ["HSE06 single point with band energies (8 atoms, 75 k-points, bands at 5 k-points): 34 s on 16 vCPUs (AMD EPYC).", "HSE06 single point (8 atoms, 75 k-points): 16 s on 16 vCPUs (AMD EPYC).", "Together these used 13 vCPU-minutes."]}}